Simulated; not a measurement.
{"formula": "CaAgW2O8", "space_group": "P-1", "property": "magnetic ground state among collinear orders", "method": {"name": "r²SCAN", "program": "dft", "known_error": "On insulators without a U in our tests, it told rightly whether a magnet has a net moment or is an antiferromagnet in 124 of 135, missed measured ordered moments by 0.4 μB on average, and gave an order to 9 of 22 that really have none. Its competing phases and elements may have used one too. Put on one zero, their energies agreed within 0.13 meV per atom in nine of ten, but about one magnetic run in fifty ended in another state."}, "notes": ["The moments are spins alone, and a site's is that within a sphere whose radius is about 0.4 of its atom's shortest bond.", "A label such as O2 counts that element's sites, in the structure's order.", "The values with spin–orbit coupling rest on a further run, with no atom moved and the spins started along c. All the others leave it out."], "caution": "Some of these results are doubtful; see the notes after them.", "structure": {"cell": {"a": 4.986, "b": 5.954, "c": 6.209, "alpha": 66.36, "beta": 69.02, "gamma": 88.78}, "sites": [["Ag", "1a", 0, 0, 0], ["Ca", "1e", 0.5, 0.5, 0], ["W", "2i", 0.2513, 0.8191, 0.4911], ["O", "2i", 0.1355, 0.1863, 0.3121], ["O", "2i", 0.235, 0.7578, 0.234], ["O", "2i", 0.2951, 0.536, 0.7071], ["O", "2i", 0.356, -0.0016, 0.6944]], "relaxed_in": "r²SCAN", "starting_structure": "a calculated one from the Alexandria database"}, "values": {"magnetic_order": "antiferromagnetic", "kind_of_order_is_decided_in_this_method": true, "net_moment_μB_per_formula_unit": 0.0, "site_moments_μB": {"Ag": [0.39, -0.39], "O2": [0.07, -0.07], "O4": [0.08, -0.08]}, "with_spin_orbit": {"sizes_of_spin_moments_μB": {"Ag": 0.39}}, "without_it_on_the_same_k_points": {"sizes_of_spin_moments_μB": {"Ag": 0.39}}, "list_of_orders": [{"order": "the ground state's order (spins opposed in all of the Ag–Ag pairs at 4.99 Å, none at 5.95 Å and none at 6.21 Å)", "energy_meV_per_magnetic_atom": -54}, {"order": "spins opposed in all of the Ag–Ag pairs at 4.99 Å, all at 5.95 Å and none at 6.21 Å", "energy_meV_per_magnetic_atom": -53}, {"order": "spins opposed in none of the Ag–Ag pairs at 4.99 Å, all at 5.95 Å and all at 6.21 Å", "energy_meV_per_magnetic_atom": -46}, {"order": "spins opposed in all of the Ag–Ag pairs at 4.99 Å, none at 5.95 Å and all at 6.21 Å", "energy_meV_per_magnetic_atom": -7.5}, {"order": "parallel spins", "energy_meV_per_magnetic_atom": 0}]}, "ground_state": {"method": "r²SCAN", "program": "dft", "energy_above_hull_meV_per_atom": 32}, "notes_on_the_results": {"notes": ["By their coarse meshes of k-points, the list's energies can be several meV off.", "Spins are opposed in all of the Ag–Ag pairs at 4.99 Å and in none at 5.95 Å. The spins form alternating (100) layers, 4.6 Å apart.", "This is the lowest state found from ten collinear starts. The list's distances and energies, per Ag, are from rougher runs with fewer k-points, on the structure relaxed from parallel spins. With the full k-points, and relaxed only where that promised a gain, this state lies 54 meV per Ag below parallel spins. Relaxing this order promised next to no gain, so its structure is the one to which the parallel start relaxed. The list leaves out further states, from −7.5 up. In the list, the state at 0 is a metal.", "Without a U, the gap in r²SCAN of a compound with moments on an open d shell can be several times too narrow."]}}